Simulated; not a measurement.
{"formula": "Cu2HgGeTeS3", "space_group": "Cm", "property": "quasiparticle band gap", "method": {"name": "G₀W₀ from HSE06 with the DFT code's correction for the incomplete basis, without phonons or spin–orbit coupling, but for the values that name the coupling", "program": "The DFT code, with the basis correction from", "known_error": "In our tests on 40 compounds of Cu, G₀W₀ from HSE06 with the basis correction and the self-energy's diagonal alone missed 27 measured band gaps by 0.2 eV on average (by 5% in the median) and by 0.9 at worst, and was too wide in 20 and too narrow in 7. It lay from 0.15 eV above to 0.96 eV above the 13 measured optical gaps, which excitons can lower, and differed from them by 14% in the median. Spin–orbit coupling was included in 1 of those tests."}, "notes": ["For the gap with spin–orbit coupling, each band edge is moved as the coupling moves it in r²SCAN.", "Coordinates of k are in the reciprocal axes of the conventional cell."], "values": {"band_gap_eV": 1.05, "gap_type": "direct", "valence_top_at": "Γ", "conduction_bottom_at": "Γ", "least_direct_gap_eV": 1.05, "numerical_error_eV": 0.25, "quasiparticle_weight_at_valence_top": 0.75, "quasiparticle_weight_at_conduction_bottom": 0.78, "gap_between_the_same_states_in_HSE06_eV": 0.85, "gap_between_the_same_states_with_bare_exchange_eV": 7.1, "band_gap_with_spin_orbit_eV": 1.03, "valence_top_with_spin_orbit_at": "near k = (0, 0.02, 0)", "conduction_bottom_with_spin_orbit_at": "near k = (0, 0.02, 0)", "least_direct_gap_with_spin_orbit_eV": 1.03}, "structure": {"cell": {"a": 8.054, "b": 8.013, "c": 6.686, "beta": 125.65}, "sites": [["Cu", "4b", 0, 0.223, 0], ["Hg", "2a", 0.4894, 0, 0.4715], ["Ge", "2a", 0.9614, 0, 0.4617], ["Te", "2a", 0.3535, 0, 0.764], ["S", "2a", 0.8818, 0, 0.7364], ["S", "4b", 0.3461, 0.2755, 0.2049]], "relaxed_in": "r²SCAN", "starting_structure": "a calculated one from the Open Quantum Materials Database"}, "ground_state": {"method": "r²SCAN", "program": "dft", "energy_above_hull_meV_per_atom": 73, "band_gap_eV": 0.2, "band_gap_with_spin_orbit_eV": 0.17, "magnetic_order": "none"}, "notes_on_the_results": {"notes": ["On 72 k-points, with the screening and the empty bands cut off at 100 eV, G₀W₀'s gap is an unconverged 0.79 eV between the final edge states. Extrapolating the mesh, from 32 and 72 points, changes that by +0.04 eV. The DFT code's own correction for the incomplete basis, taken from two further runs on that finer mesh, one without it and one with it and with the program's own choice of bands and screening cutoff, changes it by +0.22 eV. The numerical error is about ±0.25 eV, mostly from the basis. The basis's share of that error isn't measured for this crystal, but is taken as 40% of the correction, and at least 0.25 eV.", "The compact d levels of Cu converge very slowly with the basis in GW, so where they form a band edge, the gap rests on the DFT code's correction for that basis, and may be off by a few tenths of an eV.", "With the coupling, r²SCAN's least direct gap is 0.18 eV. Its bands are taken not to be inverted, since the states on the gap's two sides don't exchange their weights on the elements.", "As is usual, this G₀W₀ takes only the self-energy's diagonal, and linearises the quasiparticle equation. The weights Z are from the runs without the basis correction.", "The DFT code gives the quasiparticle levels and their correction for the basis, and our own scripts extrapolate them in k-points and interpolate them onto a denser mesh of k-points."]}, "run_times": {"this_property": ["G₀W₀@HSE06 quasiparticle energies with their ground state (8 atoms, 32 k-points, 451 bands, 100 eV screening cutoff): 36 s on 16 vCPUs (AMD EPYC).", "G₀W₀@HSE06 quasiparticle energies with their ground state (8 atoms, 72 k-points, 451 bands, 100 eV screening cutoff): 53 s on 60 vCPUs (Intel Xeon).", "r²SCAN single point with band energies, 3 runs (8 atoms): from 12 s (80 k-points, bands at 8 k-points) to 15 s (128 k-points, bands at 2 k-points) on 4 vCPUs (AMD EPYC), summing to 42 s.", "G₀W₀@HSE06 quasiparticle energies without the basis correction, with their ground state (8 atoms, 72 k-points, 451 bands, 100 eV screening cutoff): 4.6 min on 4 vCPUs (Intel Xeon).", "G₀W₀@HSE06 quasiparticle energies with the basis correction, with their ground state (8 atoms, 72 k-points, 290 bands, 100 eV screening cutoff): 3.6 min on 4 vCPUs (Intel Xeon).", "r²SCAN+SOC single point with band energies, 2 runs (8 atoms, 80 k-points): 12 s (with a search for the band edges over many further k-points) and 13 s (bands at 8 k-points) on 16 vCPUs (AMD EPYC).", "Together these used 1.8 vCPU-hours."]}}